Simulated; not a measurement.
{"formula": "Ba2YNpS6", "space_group": "P2_1/c", "property": "refractive index and optical absorption", "method": {"name": "r²SCAN+rVV10 by independent particles, moved to HSE06's gap, without excitons, local fields, phonons or spin–orbit coupling", "program": "dft", "known_error": "We have no test on magnets, and in our tests on 54 other crystals with direct gaps over 1.2 eV, it missed the refractive index measured below the gap by 3% on average."}, "notes": ["Spin–orbit coupling, which is left out, splits a partly filled f shell, and may change the gap and this spectrum markedly.", "The onsets share the error of HSE06's gap. We have no test on such magnets, and in our tests on four magnetic dioxides of actinides HSE06 missed the measured gap by 0.3 eV on average.", "The remaining notes are on the crystal's structure and ground state.", "A partly filled 5f shell has several states in r²SCAN, and a calculation can end in one that is up to 0.1 eV per atom above the lowest, with another gap and another ranking of the magnetic orders.", "The ground state's moments on neptunium are the spins alone, without the orbital moments that spin–orbit coupling brings. The real moments on neptunium, and their order, may be quite different, or they may vanish.", "r²SCAN puts the filled 5f levels of neptunium too high and the empty ones too low, so the real gap may be much wider than r²SCAN's.", "r²SCAN+rVV10 can choose the wrong magnetic order, or give one to a crystal that really has none."], "caution": "Some of these results are doubtful; see the notes after them.", "structure": {"cell": {"a": 7.124, "b": 7.414, "c": 12.494, "beta": 124.72}, "sites": [["Ba", "4e", 0.2665, 0.0625, 0.7496], ["Y", "2a", 0, 0, 0], ["Np", "2d", 0.5, 0, 0.5], ["S", "4e", 0.1723, 0.0157, 0.2549], ["S", "4e", 0.2473, 0.6976, 0.0415], ["S", "4e", 0.349, 0.2072, 0.0439]], "relaxed_in": "r²SCAN+rVV10", "starting_structure": "a calculated one from the Alexandria database"}, "values": {"refractive_index_at_long_wavelengths": 2.52, "electronic_permittivity": 6.35, "refractive_index_at_589_nm": 3.01, "refractive_index_at_589_nm_by_polarisation": {"along b": 2.95, "along c": 2.96, "perpendicular to the bc plane": 3.11}, "birefringence_at_long_wavelengths": 0.031, "birefringence_at_589_nm": 0.157, "abbe_number": null, "onset_of_direct_absorption_at_1_per_μm_eV": 1.8, "onset_above_band_gap_eV": 0.07, "onset_of_direct_absorption_at_10_per_μm_eV": 2.3, "direct_absorption_at_589_nm_per_μm": 1.8, "efficiency_of_an_ideal_solar_cell_0.5_μm_thick_by_direct_absorption_percent": 24.9}, "ground_state": {"method": "r²SCAN+rVV10", "program": "dft", "energy_above_hull_meV_per_atom": 52, "magnetic_order": "antiferromagnetic"}, "notes_on_the_results": {"notes": ["Every transition is moved up by 0.91 eV, which makes the least direct gap 1.79 eV, as in HSE06. The band gap in HSE06 is 1.74 eV, and without phonons nothing is absorbed between the two.", "The transition across r²SCAN+rVV10's least direct gap is forbidden or nearly so: its Kane energy 2|p|²/m is under 0.01 eV. The first transition at that point whose mean Kane energy is 1 eV or more lies 2.62 eV higher.", "The polarisations' onsets lie close together: their spread, from where one reaches 1 per μm to where all do, is 0.06 eV.", "Up to 9 eV, the mean ε₂, smoothed by 0.1 eV, has peaks of 3.7 at 2.6 eV, 4.3 at 3.3 eV, 6.4 at 6.1 eV and 5.9 at 8.3 eV.", "Light of 589 nm lies above the direct gap, so the index there is the real part of a complex one, which we haven't tested and which can change fast with the wavelength. The mean index rises by 0.1070 from 656 to 486 nm, for an Abbe number of 18.9, which doesn't count, since the crystal absorbs at or near those wavelengths.", "Sunlight (AM1.5G) offers 21.5 mA/cm² above the band gap of 1.74 eV, of which a film 500 nm thick on a mirror, with no reflection at its front, absorbs 18.8 by direct transitions. With only the radiative loss of a perfect absorber with that gap, a film's efficiency would be 24.9%. That is as uncertain as the absorption near the edge.", "The shift exceeds the gap that it corrects, so the strength of the absorption near the edge is uncertain. Where that absorption is strong, the index is uncertain too, even at long wavelengths. In a magnet one shift for all transitions is crude, and those within an ion's own shell, which colour many such crystals, are missing. With Np, spin–orbit coupling could lower the edge by anything from almost nothing to about 1.2 eV, and no value from this spectrum is corrected for that. If p, d or f levels of Np form a band edge, spin–orbit coupling mixes them, which can brighten a weak or forbidden transition, though not one that parity forbids. r²SCAN+rVV10 misplaces the f levels of Np, so the transitions from or to them are unreliable."]}, "run_times": {"this_property": ["HSE06 single point with band energies, with its SCF unconverged, 2 runs (40 atoms, 6 k-points, bands at 7 k-points, spin-polarised): 5.0 to 5.3 min each on 32 vCPUs (Intel Xeon).", "PBEsol+U single point, 2 runs (40 atoms, 4 k-points, spin-polarised): 1.8 to 11 min each on 4 vCPUs (Intel Xeon).", "PBEsol+U search for the lowest filling of the orbitals (40 atoms, 4 k-points, spin-polarised, light settings): 5.9 min on 16 vCPUs (Intel Xeon).", "HSE06 single point with band energies (40 atoms, 6 k-points, bands at 7 k-points, spin-polarised): 46 min on 32 vCPUs (Intel Xeon).", "r²SCAN+rVV10 single point with independent-particle optics (40 atoms, 48 k-points, 301 empty bands, k·p interpolation between the k-points, spin-polarised): 3.4 h on 32 vCPUs (Intel Xeon).", "r²SCAN+rVV10 single point with independent-particle optics (40 atoms, 48 k-points, 1 k-point for the optics, 169 empty bands, spin-polarised): 26 min on 16 vCPUs (Intel Xeon).", "Together these used 149 vCPU-hours."]}}